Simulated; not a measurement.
{"formula": "In2AlN3", "space_group": "Cmc2_1", "property": "point defect", "of": {"defect": "O on N's site", "site": ["N", "8b", 0.1512, 0.1817, 0.601]}, "method": {"name": "r²SCAN supercell at one k-point, searched from several starting structures in PBEsol, relaxed in VASP, given its energies by single points in our DFT code, corrected for its size, and set against HSE06's band edges", "program": "VASP 6.6.1 for the supercells' structures, with our DFT code for their energies, our DFT code for the band edges and the permittivity, and pydefect 0.10.1 for the correction", "known_error": "Twenty donors' levels were 0.15 eV from measured ones on average, but the seven deeper than 0.1 eV were 0.4 off and the worst 1.4; formation energies were 0.5 eV off for Schottky and Frenkel pairs, nearly all in halides, and a like calculation of neutral oxygen vacancies was 0.8 eV off. All those tests but the oxygen vacancies' had VASP's energies for the supercells, and not our DFT code's. The cells weren't relaxed again in our DFT code, which would usually change the energies only slightly."}, "notes": ["Charges from +1 to −1 were calculated, in a supercell of 72 atoms whose images lie 10.2 Å apart. There, at one mean-value k-point, away from Γ, VASP relaxed twelve defect structures with PBEsol, and then, with r²SCAN, the best at each charge that the defect held. A relaxation stops, often at its first step in the second functional, once it is predicted to gain under 4 meV more in the first or 8 meV in the second, and that gain is counted. One that runs out of steps may have up to 50 meV left. The size correction (after Kumagai and Oba) uses a static permittivity of 10.5 to 12.1 by axis. Of two sites it is on the one that is lowest at a charge of +1, by 0.01 eV in PBEsol. Its other charges were started only there, and on another site its levels may differ.", "Only the nearest neighbours are listed, so longer bonds may be left out.", "The remaining notes are on the crystal's structure and ground state.", "The gap in r²SCAN is typically 20 to 30% too narrow, by our tests."], "caution": "Some of these results are doubtful; see the notes after them.", "structure": {"cell": {"a": 10.206, "b": 5.874, "c": 5.442}, "sites": [["In", "8b", 0.1619, 0.1736, 0], ["Al", "4a", 0, 0.341, 0.4976], ["N", "4a", 0, 0.3681, 0.1487], ["N", "8b", 0.1512, 0.1817, 0.601]], "relaxed_in": "r²SCAN", "starting_structure": "a calculated one from the Alexandria database"}, "values": {"host_band_gap_eV": 2.06, "stable_charges": [1, 0], "further_charges_may_be_stable": true, "transition_levels": [{"charges": "+1/0", "above_valence_band_eV": 2.04, "below_conduction_band_eV": 0.02, "kind": "shallow donor"}], "formation_energy_with_fermi_level_at_valence_band_top_eV": {"+1": -1.4, "0": 0.64}, "formation_energy_with_fermi_level_in_mid_gap_eV": -0.37, "growth_for_these_energies": {"chemical_potentials_from_elements_at_0_K_eV": {"O": -3.47, "N": -0.2}, "in_equilibrium_with": ["the phases into which the crystal would decompose, in its place", "elemental In", "solid AlN from the Materials Project", "solid InN from the Materials Project", "solid Al₂O₃ from the Materials Project"]}}, "ground_state": {"method": "r²SCAN", "program": "our DFT code", "energy_above_hull_meV_per_atom": 12, "magnetic_order": "none"}, "notes_on_the_results": {"notes": ["Aligned by the mean electrostatic potential, HSE06's valence-band top lies 0.55 eV below r²SCAN's, and its conduction-band bottom 0.13 eV above r²SCAN's, whose gap is 1.38 eV with the supercell's settings. Unless it is said below, a deep level stays put while those edges move, so its depth changes by that edge's shift.", "The formation energies and levels are from single points in our DFT code with r²SCAN, at the same k-point, on the structures that VASP relaxed: the perfect cell's and the defect's at a charge of +1. The elements' energies are our DFT code's too, as the chemical potentials are. The structures, the spins, the orbitals that decide which states count and the band masses are VASP's. So are r²SCAN's own gap and band edges above. Any other structure's energy is VASP's, plus the two codes' difference at the nearest of those charges.", "The level (+1/0) is shallow: no deeper state of its electron was found by a search that began in PBEsol, and a hydrogen-like model with a calculated band mass of 0.17 free-electron masses binds it by roughly 0.019 eV.", "At a charge of +1, it has 1 Al at 1.89 Å and 3 In at 2.26 Å, where N had 1 Al at 1.89 Å and 3 In at 2.17 Å.", "By these energies the crystal can't form from N₂ at 1000 K and 1 bar (−1.03 eV for N), so, of the growths that its competing phases allow, the one that needs the least of that gas is taken, whether or not it is the best. These energies put the crystal 12 meV per atom above its competing phases of other formulas, which is within the functional's error, so it is taken as level with them, which narrows the chemical potentials' range or fixes them.", "At a charge of −1 the extra electrons spread widely from each of the search's usual starting structures that settled in PBEsol, whose conduction band lies too low. So four distorted starting structures were relaxed again at a k-point where that band lies 0.84 eV higher. The lowest structure that kept those electrons localised was relaxed in r²SCAN at the usual k-point, but gave no such state there. A DX centre isn't ruled out.", "With the Fermi level less than 1.40 eV above the valence-band top its energy is below zero, so it would form until it had pushed the Fermi level back."]}, "run_times": {"this_property": ["Our DFT code, r²SCAN single point, 3 runs: from 8 s (12 atoms, 72 k-points) to 58 s (72 atoms, 1 k-point, charged cell) on 4 vCPUs (Intel Xeon), summing to 2.0 min.", "Our DFT code, HSE06 single point with band energies (12 atoms, 90 k-points, bands at 1 k-point): 50 s on 16 vCPUs (AMD EPYC).", "Our DFT code, r²SCAN single point with band energies (12 atoms, 150 k-points, bands at 4 k-points): 12 s on 4 vCPUs (AMD EPYC).", "Our DFT code, r²SCAN DFPT Γ-point phonons, permittivity and Born charges with their ground state (12 atoms, 144 k-points, 576-point k-mesh for the density and further k-points of its own for the field's response): 8.1 min on 4 vCPUs (Intel Xeon 6975P-C).", "pydefect, finite-size charge corrections, 12 runs: 2 s each on 4 vCPUs (Intel Xeon), summing to 24 s.", "Its runs, timed or not, include those on the perfect crystal, and any on an element, but not those behind its hull of competing phases."]}}